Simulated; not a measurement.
{"formula": "Mg3Rh2ZnIn3", "space_group": "P-62m", "property": "Bader charges", "method": {"name": "r²SCAN, with Bader's analysis of the density", "program": "our DFT code", "known_error": "In our tests on over 100 crystals, our DFT code's and VASP's mean charges of an element differed by 0.01 e in the median, and by about 0.3 e at most, in perchlorates, where our DFT code's match a calculation with all the electrons."}, "notes": ["A Bader charge is not an oxidation state: in a salt it's usually smaller, and in an alloy it also counts how the atoms share the space.", "Our own script averages the atoms' charges, and gives any maximum of the density on a bond between two like atoms of a non-metal or metalloid to those atoms.", "Electrons between the atoms, as in an electride, count as an atom's unless the density has a maximum there."], "structure": {"cell": {"a": 7.723, "c": 3.19}, "sites": [["Mg", "3f", 0.384, 0, 0], ["Rh", "2d", "1/3", "2/3", 0.5], ["Zn", "1a", 0, 0, 0], ["In", "3g", 0.7024, 0, 0.5]], "relaxed_in": "r²SCAN", "starting_structure": "a calculated one from the Alexandria database"}, "values": {"mean_charges_e": {"Mg": 1.57, "Rh": -1.66, "Zn": -0.58, "In": -0.28}, "mean_basin_volumes_Å3": {"Mg": 6.2, "Rh": 27.6, "Zn": 19.6, "In": 23.8}}, "ground_state": {"method": "r²SCAN", "program": "our DFT code", "energy_above_hull_meV_per_atom": 110, "magnetic_order": "none"}, "run_times": {"this_property": ["Our DFT code, r²SCAN single point with Bader charges (9 atoms, 784 k-points): 47 s on 4 vCPUs (Intel Xeon)."]}}